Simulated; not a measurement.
{"formula": "Ba3B6O11F2", "space_group": "P2_1", "property": "infrared spectrum", "method": {"name": "r²SCAN, from the harmonic vibrations at Γ and the Born charges", "program": "dft", "known_error": "In our tests of r²SCAN on 200 measured infrared and Raman lines of 41 crystals, half of the frequencies were within 1.6% and nine in ten within 7%, soft ones worst, but no intensity was compared with a measurement."}, "notes": ["By symmetry, the optical modes are 65A + 64B, seen in both Raman and infrared spectra.", "Only a few kinds of bond are examined in naming a mode's motion, so it may also stretch others.", "The lines are at their harmonic, transverse frequencies. Stability away from Γ wasn't calculated. Intensities are areas, averaged over directions and for a mole of the formula as it's written. A relative one has the largest as 100. Brackets give the direction of the field that is absorbed. Only the main shares of the kinetic energy are given.", "The remaining notes are on the crystal's structure and ground state.", "The gap in r²SCAN is typically 20 to 30% too narrow, by our tests."], "caution": "Some of these results are doubtful; see the notes after them.", "values": {"infrared_active_lines": 129, "strongest_line_cm-1": 934, "its_intensity_km_per_mol": 1437, "total_intensity_km_per_mol": 17935, "highest_polar_longitudinal_frequency_cm-1": 1411, "lines": [{"frequency_cm-1": 39, "symmetry": "A (∥ b)", "relative_intensity": 0, "raman_active": true, "kinetic_energy": "Ba 86%"}, {"frequency_cm-1": 73, "symmetry": "B (⊥ b)", "relative_intensity": 0, "raman_active": true, "kinetic_energy": "Ba 58%, F 29%"}, {"frequency_cm-1": 73, "symmetry": "A (∥ b)", "relative_intensity": 0, "raman_active": true, "kinetic_energy": "Ba 70%, F 28%"}, {"frequency_cm-1": 74, "symmetry": "A (∥ b)", "relative_intensity": 0, "raman_active": true, "kinetic_energy": "Ba 84%"}, {"frequency_cm-1": 77, "symmetry": "B (⊥ b)", "relative_intensity": 1, "raman_active": true, "kinetic_energy": "Ba 65%, F 20%"}, {"frequency_cm-1": 81, "symmetry": "A (∥ b)", "relative_intensity": 0, "raman_active": true, "kinetic_energy": "Ba 75%"}, {"frequency_cm-1": 83, "symmetry": "B (⊥ b)", "relative_intensity": 3, "raman_active": true, "kinetic_energy": "Ba 76%, F 18%"}, {"frequency_cm-1": 85, "symmetry": "B (⊥ b)", "relative_intensity": 0, "raman_active": true, "kinetic_energy": "Ba 84%"}, {"frequency_cm-1": 88, "symmetry": "A (∥ b)", "relative_intensity": 0, "raman_active": true, "kinetic_energy": "Ba 83%"}, {"frequency_cm-1": 93, "symmetry": "A (∥ b)", "relative_intensity": 0, "raman_active": true, "kinetic_energy": "Ba 74%"}, {"frequency_cm-1": 95, "symmetry": "A (∥ b)", "relative_intensity": 0, "raman_active": true, "kinetic_energy": "Ba 87%"}, {"frequency_cm-1": 97, "symmetry": "B (⊥ b)", "relative_intensity": 1, "raman_active": true, "kinetic_energy": "Ba 73%, F 24%"}, {"frequency_cm-1": 97, "symmetry": "A (∥ b)", "relative_intensity": 1, "raman_active": true, "kinetic_energy": "Ba 86%"}, {"frequency_cm-1": 101, "symmetry": "B (⊥ b)", "relative_intensity": 0, "raman_active": true, "kinetic_energy": "Ba 75%, F 21%"}, {"frequency_cm-1": 111, "symmetry": "A (∥ b)", "relative_intensity": 1, "raman_active": true, "kinetic_energy": "F 37%, O 30%, Ba 26%"}, {"frequency_cm-1": 117, "symmetry": "B (⊥ b)", "relative_intensity": 17, "raman_active": true, "kinetic_energy": "Ba 46%, O 42%"}, {"frequency_cm-1": 119, "symmetry": "A (∥ b)", "relative_intensity": 5, "raman_active": true, "kinetic_energy": "Ba 47%, O 36%"}, {"frequency_cm-1": 123, "symmetry": "B (⊥ b)", "relative_intensity": 10, "raman_active": true, "kinetic_energy": "Ba 56%, O 28%"}, {"frequency_cm-1": 128, "symmetry": "A (∥ b)", "relative_intensity": 0, "raman_active": true, "kinetic_energy": "O 47%, Ba 35%"}, {"frequency_cm-1": 139, "symmetry": "B (⊥ b)", "relative_intensity": 7, "raman_active": true, "kinetic_energy": "Ba 70%, O 19%"}, {"frequency_cm-1": 141, "symmetry": "A (∥ b)", "relative_intensity": 0, "raman_active": true, "kinetic_energy": "F 54%, O 36%"}, {"frequency_cm-1": 153, "symmetry": "B (⊥ b)", "relative_intensity": 2, "raman_active": true, "kinetic_energy": "Ba 47%, O 33%"}, {"frequency_cm-1": 153, "symmetry": "A (∥ b)", "relative_intensity": 5, "raman_active": true, "kinetic_energy": "O 46%, Ba 23%, F 21%"}, {"frequency_cm-1": 161, "symmetry": "B (⊥ b)", "relative_intensity": 0, "raman_active": true, "kinetic_energy": "O 52%, Ba 40%"}, {"frequency_cm-1": 164, "symmetry": "A (∥ b)", "relative_intensity": 3, "raman_active": true, "kinetic_energy": "O 62%, F 19%"}, {"frequency_cm-1": 166, "symmetry": "B (⊥ b)", "relative_intensity": 0, "raman_active": true, "kinetic_energy": "F 50%, Ba 35%"}, {"frequency_cm-1": 179, "symmetry": "B (⊥ b)", "relative_intensity": 0, "raman_active": true, "kinetic_energy": "O 82%"}, {"frequency_cm-1": 195, "symmetry": "A (∥ b)", "relative_intensity": 1, "raman_active": true, "kinetic_energy": "O 87%"}, {"frequency_cm-1": 197, "symmetry": "B (⊥ b)", "relative_intensity": 1, "raman_active": true, "kinetic_energy": "O 80%"}, {"frequency_cm-1": 208, "symmetry": "A (∥ b)", "relative_intensity": 0, "raman_active": true, "kinetic_energy": "O 78%, B 15%"}, {"frequency_cm-1": 213, "symmetry": "B (⊥ b)", "relative_intensity": 0, "raman_active": true, "kinetic_energy": "O 80%"}, {"frequency_cm-1": 231, "symmetry": "B (⊥ b)", "relative_intensity": 0, "raman_active": true, "kinetic_energy": "O 73%, B 18%"}, {"frequency_cm-1": 238, "symmetry": "A (∥ b)", "relative_intensity": 0, "raman_active": true, "kinetic_energy": "O 81%"}, {"frequency_cm-1": 241, "symmetry": "A (∥ b)", "relative_intensity": 0, "raman_active": true, "kinetic_energy": "O 72%, B 15%"}, {"frequency_cm-1": 242, "symmetry": "B (⊥ b)", "relative_intensity": 15, "raman_active": true, "kinetic_energy": "F 75%"}, {"frequency_cm-1": 254, "symmetry": "A (∥ b)", "relative_intensity": 11, "raman_active": true, "kinetic_energy": "F 80%"}, {"frequency_cm-1": 255, "symmetry": "A (∥ b)", "relative_intensity": 9, "raman_active": true, "kinetic_energy": "F 72%, O 18%"}, {"frequency_cm-1": 256, "symmetry": "B (⊥ b)", "relative_intensity": 2, "raman_active": true, "kinetic_energy": "O 73%, F 15%"}, {"frequency_cm-1": 258, "symmetry": "A (∥ b)", "relative_intensity": 1, "raman_active": true, "kinetic_energy": "F 67%, O 20%"}, {"frequency_cm-1": 277, "symmetry": "A (∥ b)", "relative_intensity": 0, "raman_active": true, "kinetic_energy": "O 52%, F 35%"}, {"frequency_cm-1": 282, "symmetry": "B (⊥ b)", "relative_intensity": 0, "raman_active": true, "kinetic_energy": "O 86%"}, {"frequency_cm-1": 285, "symmetry": "B (⊥ b)", "relative_intensity": 5, "raman_active": true, "kinetic_energy": "F 88%"}, {"frequency_cm-1": 287, "symmetry": "A (∥ b)", "relative_intensity": 0, "raman_active": true, "kinetic_energy": "O 84%"}, {"frequency_cm-1": 293, "symmetry": "B (⊥ b)", "relative_intensity": 1, "raman_active": true, "kinetic_energy": "F 86%"}, {"frequency_cm-1": 297, "symmetry": "A (∥ b)", "relative_intensity": 3, "raman_active": true, "kinetic_energy": "F 84%"}, {"frequency_cm-1": 302, "symmetry": "B (⊥ b)", "relative_intensity": 1, "raman_active": true, "kinetic_energy": "F 82%"}, {"frequency_cm-1": 310, "symmetry": "A (∥ b)", "relative_intensity": 0, "raman_active": true, "kinetic_energy": "O 82%, B 16%"}, {"frequency_cm-1": 314, "symmetry": "B (⊥ b)", "relative_intensity": 0, "raman_active": true, "kinetic_energy": "O 77%, B 18%"}, {"frequency_cm-1": 320, "symmetry": "A (∥ b)", "relative_intensity": 0, "raman_active": true, "kinetic_energy": "O 85%"}, {"frequency_cm-1": 324, "symmetry": "B (⊥ b)", "relative_intensity": 0, "raman_active": true, "kinetic_energy": "O 84%"}, {"frequency_cm-1": 335, "symmetry": "B (⊥ b)", "relative_intensity": 0, "raman_active": true, "kinetic_energy": "O 87%"}, {"frequency_cm-1": 361, "symmetry": "A (∥ b)", "relative_intensity": 0, "raman_active": true, "kinetic_energy": "O 91%"}, {"frequency_cm-1": 364, "symmetry": "B (⊥ b)", "relative_intensity": 0, "raman_active": true, "kinetic_energy": "O 90%"}, {"frequency_cm-1": 368, "symmetry": "A (∥ b)", "relative_intensity": 0, "raman_active": true, "kinetic_energy": "O 87%"}, {"frequency_cm-1": 379, "symmetry": "A (∥ b)", "relative_intensity": 0, "raman_active": true, "kinetic_energy": "O 86%"}, {"frequency_cm-1": 394, "symmetry": "B (⊥ b)", "relative_intensity": 0, "raman_active": true, "kinetic_energy": "O 82%, B 17%"}, {"frequency_cm-1": 410, "symmetry": "B (⊥ b)", "relative_intensity": 0, "raman_active": true, "kinetic_energy": "O 86%"}, {"frequency_cm-1": 443, "symmetry": "A (∥ b)", "relative_intensity": 0, "raman_active": true, "kinetic_energy": "O 89%"}, {"frequency_cm-1": 456, "symmetry": "B (⊥ b)", "relative_intensity": 0, "raman_active": true, "kinetic_energy": "O 91%"}, {"frequency_cm-1": 456, "symmetry": "A (∥ b)", "relative_intensity": 0, "raman_active": true, "kinetic_energy": "O 90%"}, {"frequency_cm-1": 462, "symmetry": "B (⊥ b)", "relative_intensity": 0, "raman_active": true, "kinetic_energy": "O 90%"}, {"frequency_cm-1": 462, "symmetry": "A (∥ b)", "relative_intensity": 0, "raman_active": true, "kinetic_energy": "O 85%"}, {"frequency_cm-1": 479, "symmetry": "B (⊥ b)", "relative_intensity": 0, "raman_active": true, "kinetic_energy": "O 84%, B 16%"}, {"frequency_cm-1": 484, "symmetry": "A (∥ b)", "relative_intensity": 0, "raman_active": true, "kinetic_energy": "O 88%"}, {"frequency_cm-1": 488, "symmetry": "A (∥ b)", "relative_intensity": 0, "raman_active": true, "kinetic_energy": "O 86%"}, {"frequency_cm-1": 497, "symmetry": "B (⊥ b)", "relative_intensity": 0, "raman_active": true, "kinetic_energy": "O 91%"}, {"frequency_cm-1": 513, "symmetry": "B (⊥ b)", "relative_intensity": 0, "raman_active": true, "kinetic_energy": "O 85%"}, {"frequency_cm-1": 532, "symmetry": "A (∥ b)", "relative_intensity": 2, "raman_active": true, "kinetic_energy": "O 77%, B 22%"}, {"frequency_cm-1": 549, "symmetry": "B (⊥ b)", "relative_intensity": 2, "raman_active": true, "kinetic_energy": "O 81%, B 19%"}, {"frequency_cm-1": 574, "symmetry": "B (⊥ b)", "relative_intensity": 4, "raman_active": true, "kinetic_energy": "O 75%, B 25%"}, {"frequency_cm-1": 594, "symmetry": "A (∥ b)", "relative_intensity": 0, "raman_active": true, "kinetic_energy": "O 79%, B 21%"}, {"frequency_cm-1": 602, "symmetry": "B (⊥ b)", "relative_intensity": 0, "raman_active": true, "kinetic_energy": "O 64%, B 35%"}, {"frequency_cm-1": 616, "symmetry": "B (⊥ b)", "relative_intensity": 3, "raman_active": true, "kinetic_energy": "O 63%, B 37%"}, {"frequency_cm-1": 616, "symmetry": "A (∥ b)", "relative_intensity": 0, "raman_active": true, "kinetic_energy": "O 78%, B 22%"}, {"frequency_cm-1": 621, "symmetry": "A (∥ b)", "relative_intensity": 0, "raman_active": true, "kinetic_energy": "O 72%, B 28%"}, {"frequency_cm-1": 626, "symmetry": "B (⊥ b)", "relative_intensity": 0, "raman_active": true, "kinetic_energy": "O 69%, B 31%"}, {"frequency_cm-1": 648, "symmetry": "B (⊥ b)", "relative_intensity": 9, "raman_active": true, "kinetic_energy": "O 58%, B 42%"}, {"frequency_cm-1": 657, "symmetry": "A (∥ b)", "relative_intensity": 0, "raman_active": true, "kinetic_energy": "O 57%, B 43%"}, {"frequency_cm-1": 661, "symmetry": "A (∥ b)", "relative_intensity": 0, "raman_active": true, "kinetic_energy": "O 66%, B 34%"}, {"frequency_cm-1": 686, "symmetry": "A (∥ b)", "relative_intensity": 0, "raman_active": true, "kinetic_energy": "B 55%, O 45%"}, {"frequency_cm-1": 687, "symmetry": "B (⊥ b)", "relative_intensity": 24, "raman_active": true, "kinetic_energy": "O 66%, B 34%"}, {"frequency_cm-1": 705, "symmetry": "A (∥ b)", "relative_intensity": 19, "raman_active": true, "kinetic_energy": "O 64%, B 36%"}, {"frequency_cm-1": 711, "symmetry": "B (⊥ b)", "relative_intensity": 16, "raman_active": true, "kinetic_energy": "B 56%, O 44%"}, {"frequency_cm-1": 718, "symmetry": "B (⊥ b)", "relative_intensity": 20, "raman_active": true, "kinetic_energy": "O 74%, B 26%"}, {"frequency_cm-1": 719, "symmetry": "A (∥ b)", "relative_intensity": 0, "raman_active": true, "kinetic_energy": "B 54%, O 46%"}, {"frequency_cm-1": 724, "symmetry": "A (∥ b)", "relative_intensity": 2, "raman_active": true, "kinetic_energy": "O 84%, B 16%"}, {"frequency_cm-1": 726, "symmetry": "B (⊥ b)", "relative_intensity": 5, "raman_active": true, "kinetic_energy": "B 70%, O 30%"}, {"frequency_cm-1": 748, "symmetry": "A (∥ b)", "relative_intensity": 0, "raman_active": true, "kinetic_energy": "B 57%, O 43%"}, {"frequency_cm-1": 763, "symmetry": "B (⊥ b)", "relative_intensity": 11, "raman_active": true, "kinetic_energy": "O 63%, B 37%"}, {"frequency_cm-1": 774, "symmetry": "B (⊥ b)", "relative_intensity": 7, "raman_active": true, "kinetic_energy": "O 78%, B 22%"}, {"frequency_cm-1": 777, "symmetry": "A (∥ b)", "relative_intensity": 25, "raman_active": true, "kinetic_energy": "O 55%, B 45%", "motion": "stretches B–O"}, {"frequency_cm-1": 779, "symmetry": "B (⊥ b)", "relative_intensity": 18, "raman_active": true, "kinetic_energy": "O 61%, B 39%"}, {"frequency_cm-1": 803, "symmetry": "A (∥ b)", "relative_intensity": 6, "raman_active": true, "kinetic_energy": "O 55%, B 45%", "motion": "stretches B–O"}, {"frequency_cm-1": 815, "symmetry": "A (∥ b)", "relative_intensity": 10, "raman_active": true, "kinetic_energy": "B 52%, O 48%", "motion": "stretches B–O"}, {"frequency_cm-1": 835, "symmetry": "B (⊥ b)", "relative_intensity": 19, "raman_active": true, "kinetic_energy": "B 57%, O 42%", "motion": "stretches B–O"}, {"frequency_cm-1": 859, "symmetry": "A (∥ b)", "relative_intensity": 27, "raman_active": true, "kinetic_energy": "B 60%, O 40%", "motion": "stretches B–O"}, {"frequency_cm-1": 866, "symmetry": "B (⊥ b)", "relative_intensity": 45, "raman_active": true, "kinetic_energy": "B 56%, O 44%", "motion": "stretches B–O"}, {"frequency_cm-1": 867, "symmetry": "A (∥ b)", "relative_intensity": 2, "raman_active": true, "kinetic_energy": "B 53%, O 47%", "motion": "stretches B–O"}, {"frequency_cm-1": 872, "symmetry": "B (⊥ b)", "relative_intensity": 97, "raman_active": true, "kinetic_energy": "B 54%, O 46%", "motion": "stretches B–O"}, {"frequency_cm-1": 891, "symmetry": "A (∥ b)", "relative_intensity": 50, "raman_active": true, "kinetic_energy": "B 51%, O 49%", "motion": "stretches B–O"}, {"frequency_cm-1": 894, "symmetry": "B (⊥ b)", "relative_intensity": 38, "raman_active": true, "kinetic_energy": "B 56%, O 44%", "motion": "stretches B–O"}, {"frequency_cm-1": 916, "symmetry": "B (⊥ b)", "relative_intensity": 65, "raman_active": true, "kinetic_energy": "B 51%, O 49%", "motion": "stretches B–O"}, {"frequency_cm-1": 920, "symmetry": "A (∥ b)", "relative_intensity": 10, "raman_active": true, "kinetic_energy": "B 59%, O 41%", "motion": "stretches B–O"}, {"frequency_cm-1": 934, "symmetry": "B (⊥ b)", "relative_intensity": 100, "raman_active": true, "kinetic_energy": "B 52%, O 48%", "motion": "stretches B–O"}, {"frequency_cm-1": 939, "symmetry": "A (∥ b)", "relative_intensity": 61, "raman_active": true, "kinetic_energy": "O 51%, B 49%", "motion": "stretches B–O"}, {"frequency_cm-1": 955, "symmetry": "A (∥ b)", "relative_intensity": 11, "raman_active": true, "kinetic_energy": "B 53%, O 47%", "motion": "stretches B–O"}, {"frequency_cm-1": 972, "symmetry": "B (⊥ b)", "relative_intensity": 11, "raman_active": true, "kinetic_energy": "B 58%, O 42%", "motion": "stretches B–O"}, {"frequency_cm-1": 1016, "symmetry": "B (⊥ b)", "relative_intensity": 20, "raman_active": true, "kinetic_energy": "B 74%, O 26%", "motion": "stretches B–O"}, {"frequency_cm-1": 1018, "symmetry": "A (∥ b)", "relative_intensity": 32, "raman_active": true, "kinetic_energy": "B 54%, O 46%", "motion": "stretches B–O"}, {"frequency_cm-1": 1023, "symmetry": "A (∥ b)", "relative_intensity": 7, "raman_active": true, "kinetic_energy": "B 54%, O 46%", "motion": "stretches B–O"}, {"frequency_cm-1": 1036, "symmetry": "A (∥ b)", "relative_intensity": 6, "raman_active": true, "kinetic_energy": "B 55%, O 45%", "motion": "stretches B–O"}, {"frequency_cm-1": 1046, "symmetry": "B (⊥ b)", "relative_intensity": 8, "raman_active": true, "kinetic_energy": "O 57%, B 43%", "motion": "stretches B–O"}, {"frequency_cm-1": 1054, "symmetry": "B (⊥ b)", "relative_intensity": 2, "raman_active": true, "kinetic_energy": "B 53%, O 47%", "motion": "stretches B–O"}, {"frequency_cm-1": 1058, "symmetry": "B (⊥ b)", "relative_intensity": 31, "raman_active": true, "kinetic_energy": "O 61%, B 39%", "motion": "stretches B–O"}, {"frequency_cm-1": 1060, "symmetry": "A (∥ b)", "relative_intensity": 10, "raman_active": true, "kinetic_energy": "B 55%, O 45%", "motion": "stretches B–O"}, {"frequency_cm-1": 1080, "symmetry": "A (∥ b)", "relative_intensity": 9, "raman_active": true, "kinetic_energy": "O 61%, B 39%", "motion": "stretches B–O"}, {"frequency_cm-1": 1088, "symmetry": "B (⊥ b)", "relative_intensity": 16, "raman_active": true, "kinetic_energy": "B 62%, O 38%", "motion": "stretches B–O"}, {"frequency_cm-1": 1112, "symmetry": "A (∥ b)", "relative_intensity": 0, "raman_active": true, "kinetic_energy": "B 56%, O 44%", "motion": "stretches B–O"}, {"frequency_cm-1": 1121, "symmetry": "B (⊥ b)", "relative_intensity": 19, "raman_active": true, "kinetic_energy": "B 70%, O 30%", "motion": "stretches B–O"}, {"frequency_cm-1": 1131, "symmetry": "A (∥ b)", "relative_intensity": 1, "raman_active": true, "kinetic_energy": "B 68%, O 32%", "motion": "stretches B–O"}, {"frequency_cm-1": 1143, "symmetry": "B (⊥ b)", "relative_intensity": 6, "raman_active": true, "kinetic_energy": "B 52%, O 47%", "motion": "stretches B–O"}, {"frequency_cm-1": 1307, "symmetry": "A (∥ b)", "relative_intensity": 29, "raman_active": true, "kinetic_energy": "B 75%, O 25%", "motion": "stretches B–O"}, {"frequency_cm-1": 1316, "symmetry": "B (⊥ b)", "relative_intensity": 83, "raman_active": true, "kinetic_energy": "B 76%, O 24%", "motion": "stretches B–O"}, {"frequency_cm-1": 1328, "symmetry": "A (∥ b)", "relative_intensity": 41, "raman_active": true, "kinetic_energy": "B 76%, O 24%", "motion": "stretches B–O"}, {"frequency_cm-1": 1360, "symmetry": "A (∥ b)", "relative_intensity": 25, "raman_active": true, "kinetic_energy": "B 71%, O 29%", "motion": "stretches B–O"}, {"frequency_cm-1": 1360, "symmetry": "B (⊥ b)", "relative_intensity": 2, "raman_active": true, "kinetic_energy": "B 69%, O 30%", "motion": "stretches B–O"}, {"frequency_cm-1": 1368, "symmetry": "B (⊥ b)", "relative_intensity": 30, "raman_active": true, "kinetic_energy": "B 70%, O 30%", "motion": "stretches B–O"}, {"frequency_cm-1": 1369, "symmetry": "A (∥ b)", "relative_intensity": 35, "raman_active": true, "kinetic_energy": "B 68%, O 32%", "motion": "stretches B–O"}, {"frequency_cm-1": 1408, "symmetry": "B (⊥ b)", "relative_intensity": 1, "raman_active": true, "kinetic_energy": "B 70%, O 30%", "motion": "stretches B–O"}]}, "structure": {"cell": {"a": 6.571, "b": 8.521, "c": 9.696, "beta": 101.27}, "sites": [["Ba", "2a", 0.0054, 0, 0.2398], ["Ba", "2a", 0.4363, 0.1537, 0.9649], ["Ba", "2a", 0.4383, 0.6465, 0.4578], ["B", "2a", 0.0052, 0.3202, 0.4524], ["B", "2a", 0.0791, 0.6274, 0.1358], ["B", "2a", 0.0821, 0.8528, 0.9338], ["B", "2a", 0.0916, 0.0959, 0.6349], ["B", "2a", 0.289, 0.3818, 0.2026], ["B", "2a", 0.3091, 0.8596, 0.7335], ["O", "2a", 0.0067, 0.6761, 0.2648], ["O", "2a", 0.0538, 0.4765, 0.4483], ["O", "2a", 0.0578, 0.022, 0.9584], ["O", "2a", 0.1164, 0.2917, 0.1582], ["O", "2a", 0.1214, 0.773, 0.0692], ["O", "2a", 0.1415, 0.2207, 0.535], ["O", "2a", 0.1765, 0.7612, 0.6237], ["O", "2a", 0.2618, 0.8214, 0.8687], ["O", "2a", 0.2841, 0.5414, 0.1864], ["O", "2a", 0.2876, 0.0241, 0.6958], ["O", "2a", 0.4704, 0.307, 0.2637], ["F", "2a", 0.3583, 0.4359, 0.8874], ["F", "2a", 0.3675, 0.933, 0.3863]], "relaxed_in": "r²SCAN", "starting_structure": "a measured one from the Crystallography Open Database"}, "ground_state": {"method": "r²SCAN", "program": "dft", "energy_above_hull_meV_per_atom": 0, "magnetic_order": "none"}, "notes_on_the_results": {"notes": ["The second strongest line, at 872 cm⁻¹, is 97% as strong as the strongest, so a small error could make them change places.", "The Born charges, as means over directions and each element's atoms, are 2.71 for Ba, 2.36 for B, −1.78 for O and −1.35 for F. A line's dipole needn't follow from the mean Born charges, since their principal values run from 0.69 to 3.06 for B, from −2.88 to −1.01 for O and from −1.65 to −0.81 for F."]}, "run_times": {"this_property": ["r²SCAN DFPT Γ-point phonons, permittivity and Born charges with their ground state (44 atoms, 24 k-points, further k-points of its own for the field's response): 5.0 min on 16 vCPUs (AMD EPYC)."]}}